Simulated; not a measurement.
{"formula": "Ti3RuIr2", "space_group": "P4/mmm", "property": "relaxed structure and formation energy", "method": {"name": "r²SCAN", "program": "dft", "known_error": "On alloys and other crystals with few anions or none in our tests, it missed measured formation enthalpies by 0.05 eV per atom and volumes by 1.5% on average. Its competing phases and elements may have used any of our builds. Put on one zero, their energies agreed within 0.13 meV per atom in nine of ten, but about one magnetic run in fifty ended in another state."}, "notes": ["DFT took every step of the relaxation. No distortion of lower symmetry was looked for, except any that an order of spins or orbitals brings, so the crystal may be unstable against one.", "The values with spin–orbit coupling rest on a further run, with no atom moved. All the others leave it out.", "The hull is built from a list of measured and predicted phases of these elements, in the same method. Most of those were relaxed by a learned potential and then loosely by DFT, which in a few left the potential's cell as it was.", "In our tests the cohesive energies of 22 transition metals missed by 0.4 eV per atom on average, and a compound carries its elements' errors in proportion.", "The states at the Fermi level are averaged over about 0.1 eV.", "A label such as Ti1 counts that element's sites, in the structure's order.", "The formation energy is relative to ω-Ti (lower in r²SCAN than its usual form), hcp Ru and fcc Ir.", "Our list of phases has no other structure of this formula, so none was compared."], "caution": "Some of these results are doubtful; see the notes after them.", "structure": {"cell": {"a": 2.99, "c": 9.895}, "sites": [["Ti", "1a", 0, 0, 0], ["Ti", "2g", 0, 0, 0.3421], ["Ru", "1d", 0.5, 0.5, 0.5], ["Ir", "2h", 0.5, 0.5, 0.1772]], "relaxed_in": "r²SCAN", "before_relaxation": {"source": "a calculated one from the Alexandria database", "space_group": "P4/mmm", "cell": {"a": 2.996, "c": 9.976}, "sites": [["Ti", "1a", 0, 0, 0], ["Ti", "2g", 0, 0, 0.3419], ["Ru", "1d", 0.5, 0.5, 0.5], ["Ir", "2h", 0.5, 0.5, 0.173]]}}, "values": {"formation_energy_eV_per_atom": -0.871, "energy_above_hull_meV_per_atom": 49, "cohesive_energy_eV_per_atom": 6.64, "band_gap_eV": 0.0, "states_at_fermi_level_per_eV_per_atom": 0.66, "unenhanced_sommerfeld_coefficient_mJ_per_K2_per_mol_of_atoms": 1.56, "density_g_per_cm3": 11.81, "volume_Å3_per_atom": 14.74, "magnetic_order": "none", "formation_energy_with_spin_orbit_eV_per_atom": -0.867, "band_gap_with_spin_orbit_eV": 0.0, "states_at_fermi_level_with_spin_orbit_per_eV_per_atom": 0.66, "dimensions_of_bonding": 3, "is_polar": false, "nearest_neighbours_Å": {"Ti–Ru": 2.63, "Ti–Ir": 2.67}, "neighbours": {"Ti1": "8 Ir at 2.75 Å and 6 Ti (4 at 2.99 and 2 at 3.39 Å)", "Ti2": "4 Ru at 2.63 Å, 4 Ir at 2.67 Å and 6 Ti (4 at 2.99, 1 at 3.12 and 1 at 3.39 Å)", "Ru": "8 Ti at 2.63 Å and 4 Ru at 2.99 Å", "Ir": "8 Ti (4 at 2.67 and 4 at 2.75 Å) and 4 Ir at 2.99 Å"}, "shortest_distances_of_other_pairs_Å": {"Ru–Ir": 3.19}, "lowest_mixture_of_other_formulas": [{"formula": "TiIr", "space_group": "Cmmm", "share_of_atoms": 0.6, "formation_energy_eV_per_atom": -0.957, "structure_is_from": "OQMD"}, {"formula": "Ti6Ru5Ir", "space_group": "Immm", "share_of_atoms": 0.4, "formation_energy_eV_per_atom": -0.865, "structure_is_from": "Alexandria"}], "energy_above_that_mixture_meV_per_atom": 49}, "notes_on_the_results": {"notes": ["Started from a learned potential's guess instead, DFT relaxes the crystal into another form, which isn't clearly lower.", "No lower state came from starting with parallel or opposed spins."]}, "run_times": {"relaxation_and_ground_state": ["The learned potential PET-MAD, first guess at the structure, which DFT may not use (6 atoms): 19 s on 4 vCPUs (Intel Xeon).", "r²SCAN single point, 32 runs: from 6 s (6 atoms, 384 k-points, light settings) to 29 s (12 atoms, 192 k-points, spin-polarised, light settings) on 4 vCPUs (AMD EPYC), summing to 7.5 min.", "r²SCAN relaxation, 3 runs (6 atoms): from 10 s (243 k-points, 5 steps) to 16 s (486 k-points, 5 steps) on 4 vCPUs (AMD EPYC), summing to 40 s.", "r²SCAN relaxation (6 atoms, 972 k-points, 4 steps): 8 s on 16 vCPUs (AMD EPYC).", "r²SCAN single point with band energies (6 atoms, 486 k-points, bands at 241 k-points): 17 s on 4 vCPUs (AMD EPYC).", "r²SCAN single point with density of states (6 atoms, 200 k-points, 1,600-point k-mesh for the density of states): 12 s on 4 vCPUs (AMD EPYC).", "r²SCAN+SOC single point with density of states (6 atoms, 200 k-points, 1,600-point k-mesh for the density of states): 15 s on 16 vCPUs (AMD EPYC).", "Together these used 42 vCPU-minutes."]}}